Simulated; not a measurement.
{"formula": "Ge4Se3S", "space_group": "P-1", "property": "a dopant's or impurity's charge states, levels and formation energy", "of": {"defect": "P on S's site"}, "series": ["Guests on S's site in Ge4Se3S (P-1)", "P on S's site in different crystals"], "results": {"r²SCAN+rVV10": {"method": {"name": "r²SCAN+rVV10 supercell at one k-point, searched from several starting structures in PBEsol, corrected for its size, and set against HSE06's band edges, with the energies of the states that are stable or nearly so from a larger supercell of 144 atoms at four k-points", "program": "VASP 6.6.1 for the supercells and the alignment of the band edges, and our DFT code for the host's permittivities, gap in HSE06 and competing phases, with our own scripts for the search, the relaxations and the size correction", "known_error": "As it's run here, 23 levels of single acceptors were 0.20 eV from measured ones on average, or 48% of their mean depth, and mostly too deep. It gave no value for 1 more, which may be the harder ones. The tests of the method as it's run here weren't blind: the calculation, and our rules for which values count, were refined after results on those cases had been seen, though nothing was fitted to them. With earlier builds and no larger supercell, a blind test missed our pass mark on 15 acceptors, whose depths were 0.20 eV from measured ones on average (75% of the mean depth), and mostly too large. Formation energies were checked only for 8 interstitial 3d metals in Si, and were 0.43 eV (16%) from measured ones on average, and mostly too low.", "formation_energies": "They are VASP's, all raised by 0.03 eV, which is our DFT code's difference from it on single points at a charge of −1, each with its own elements. That is because VASP's PAW files here are lighter."}, "values": {"host_band_gap_in_HSE06_eV": 1.46, "stable_charges": [0, -1], "transition_levels": [{"charges": "0/-1", "rests_on": "a hydrogen-like model with r²SCAN's band mass", "above_valence_band_eV": 0.04, "below_conduction_band_eV": 1.41, "kind": "shallow acceptor"}], "formation_energy_with_fermi_level_at_valence_band_top_eV": {"+1": 1.26, "0": 1.08, "-1": 1.12}, "formation_energy_with_fermi_level_in_mid_gap_eV": 0.39, "growth_for_these_energies": {"favours_the_defect": "most", "chemical_potentials_from_elements_at_0_K_eV": {"P": -0.09, "S": -0.6}, "in_equilibrium_with": ["the phases into which the crystal would decompose, in its place", "solid GePS (structure by analogy)", "solid GeS₂ from the Materials Project"]}}, "bader_charges": {"method": "Bader's partition of r²SCAN+rVV10's density in our DFT code, on VASP's structures and spins, in units of e. They are usually much smaller than formal charges.", "by_the_cell's_charge": {"−1": {"guest": -0.81, "atom_that_it_replaces": -0.86, "nearest_neighbours": [{"element": "Ge", "count": 4, "mean_charge": 0.64, "in_the_perfect_crystal": 0.74}]}}}, "second_code": {"method": "Our DFT code repeated the stable states in r²SCAN+rVV10 as single points on VASP's structures and spins, with its own PAW files and its own energies of the elements. It then searched each for a lower electronic state, with the spin free and the atoms held. The structures, the band edges, any change in a larger supercell and any hydrogen-like estimate are taken from the first calculation, so those aren't checked.", "formation_energy_from_the_elements_in_mid_gap": {"VASP_eV": 0.87, "dft_eV": 0.9, "difference_as_percent": 3.6}, "search_by_charge": {"−1": "It found no state more than 0.05 eV lower."}}}, "HSE06": {"method": {"name": "HSE06 supercell at one k-point, with the atoms relaxed from where r²SCAN+rVV10 left them after a search in PBEsol, and corrected for its size, with r²SCAN+rVV10's changes of energy in a larger supercell of 144 atoms at four k-points", "program": "Our DFT code, after the semilocal runs in VASP 6.6.1, with our own scripts for the search, the relaxations and the size correction", "known_error": "As it's run here, 22 levels of single acceptors were 0.12 eV from measured ones on average, or 29% of their mean depth. It gave no value for 2 more, which may be the harder ones. The tests of the method as it's run here weren't blind: the calculation, and our rules for which values count, were refined after results on those cases had been seen, though nothing was fitted to them."}, "values": {"host_band_gap_eV": 1.47, "stable_charges": [0, -1], "transition_levels": [{"charges": "0/-1", "above_valence_band_eV": 0.17, "below_conduction_band_eV": 1.29, "doubt": "Its hole may be widely spread, which in so small a cell makes it too deep"}]}}, "DD-RSH-CAM": {"method": {"name": "DD-RSH-CAM supercell at one k-point, with the atoms relaxed from where r²SCAN+rVV10 left them after a search in PBEsol, and corrected for its size, with r²SCAN+rVV10's changes of energy in a larger supercell of 144 atoms at four k-points", "program": "Our DFT code, after the semilocal runs in VASP 6.6.1, with our own scripts for the search, the relaxations and the size correction", "known_error": "As it's run here, 20 levels of single acceptors were 0.53 eV from measured ones on average, or 122% of their mean depth, and mostly too deep. We count that as a miss. It gave no value for 4 more, which may be the harder ones. The tests of the method as it's run here weren't blind: the calculation, and our rules for which values count, were refined after results on those cases had been seen, though nothing was fitted to them."}, "values": {"host_band_gap_eV": 1.41, "stable_charges": [0, -1], "transition_levels": [{"charges": "0/-1", "above_valence_band_eV": 0.24, "below_conduction_band_eV": 1.18, "doubt": "Its hole may be widely spread, which in so small a cell makes it too deep"}]}}}, "agreement": "The functionals r²SCAN+rVV10, HSE06 and DD-RSH-CAM agree that this defect can turn negative (an acceptor level), and that it is stable at a charge of 0 and −1. A level counts here however deep it is, and needn't dope the crystal. The one level that can be compared is (0/−1): r²SCAN+rVV10, HSE06 and DD-RSH-CAM put it 3%, 12% and 17% of the way up their gaps, and differ by 14% of the gap. In r²SCAN+rVV10 it is taken as shallow, with a hydrogen-like model's depth. These results aren't independent: the hybrids start from r²SCAN+rVV10's structures and spins, or from each other's, and try no other charge, and r²SCAN+rVV10 takes HSE06's band edges.", "formation_energy_from_the_elements_in_mid_gap": {"about": "The guest comes from its element at 0 K, and any atom that it replaces returns to its own, so no compound limits their chemical potentials. The Fermi level is in the middle of HSE06's gap, and each method has its own lowest charge there. The elements have r²SCAN's structures and magnetic orders in each method, but for weak moments and moves worth under 0.05 eV, and any change that r²SCAN found in a larger supercell is added in each. Unless it's noted otherwise, the r²SCAN and rev-vdW-DF2 values are VASP's, shifted by our DFT code's difference from it on single points in r²SCAN. The HSE06 value comes from the same code and supercells as its levels, with no dispersion forces. The rev-vdW-DF2 value comes from single points in VASP on r²SCAN's structures and spins, at each charge within 0.5 eV of the lowest in r²SCAN. HSE06's and rev-vdW-DF2's formation energies haven't been checked against measurements.", "r²SCAN+rVV10": {"program": "VASP, shifted towards our DFT code", "charge": -1, "energy_eV": 0.9}, "HSE06": {"program": "our DFT code", "charge": -1, "energy_eV": 0.89, "by_charge_with_fermi_level_at_valence_band_top_eV": {"0": 1.44, "−1": 1.62}}, "rev-vdW-DF2": {"program": "VASP, shifted towards our DFT code", "charge": -1, "energy_eV": 0.95}, "agreement": {"on_the_sign": "they agree", "spread_eV": 0.06, "spread_as_percent_of_the_mean_size": 7}}, "explaining_quantities": {"about": "These are for the first supercell, and the charges that came out stable, except those whose energy is only an estimate. Each functional relaxes from the last one's structure, and stops once it's predicted to gain under 8 meV more (16 in r²SCAN, after its first step), so distances may be a few hundredths of an Å off its own minimum, or still the last one's. One k-point can split bonds that should be equal, by as much as 6% for a soft centre in a narrow gap, and so a splitting of that size doesn't show a real distortion. A guest's move off its site may be false too. Orbitals are Kohn–Sham ones at the supercell's one k-point, which misses the band edges, and count from that functional's own valence-band top with no correction for the cell's charge, so they aren't transition levels. The nearest atoms needn't all be bonded.", "host_band_edges_on_r²SCAN+rVV10's_structure_with_the_mean_potentials_aligned": {"r²SCAN+rVV10": {"valence_band_top_eV": 0.0, "conduction_band_bottom_eV": 1.1}, "HSE06": {"valence_band_top_eV": -0.16, "conduction_band_bottom_eV": 1.3}}, "host_static_permittivity_in_r²SCAN_principal_values": [17.0, 17.6, 21.9], "r²SCAN+rVV10": {"moments_and_shares": "within VASP's atomic spheres", "nearest_atoms_of_the_replaced_atom_Å": {"Ge": [2.44, 2.44, 2.45]}, "by_charge": {"-1": {"nearest_atoms_Å": {"Ge": [2.44, 2.44, 2.44, 2.56]}, "guest_off_its_site_Å": 0.15, "largest_move_of_a_host_atom_Å": 0.77, "the_cell's_moment_μB": 0, "highest_filled_orbital": {"eV": -0.09, "percent_on_the_guest": 4}, "lowest_empty_orbital": {"eV": 1.22, "percent_on_the_guest": 1}}}}, "HSE06": {"moments_and_shares": "Hirshfeld's and Voronoi's, in our DFT code", "nearest_atoms_of_the_replaced_atom_Å": {"Ge": [2.43, 2.43, 2.43]}, "by_charge": {"0": {"nearest_atoms_Å": {"Ge": [2.44, 2.44, 2.44, 2.55]}, "guest_off_its_site_Å": 0.2, "largest_move_of_a_host_atom_Å": 0.73, "the_cell's_moment_μB": 1, "moment_on_the_guest_μB": 0.06, "highest_filled_orbital": {"eV": -0.07, "percent_on_the_guest": 4}, "lowest_empty_orbital": {"eV": 0.17, "percent_on_the_guest": 6}}, "-1": {"nearest_atoms_Å": {"Ge": [2.44, 2.44, 2.44, 2.55]}, "guest_off_its_site_Å": 0.16, "largest_move_of_a_host_atom_Å": 0.78, "the_cell's_moment_μB": 0, "highest_filled_orbital": {"eV": -0.08, "percent_on_the_guest": 5}, "lowest_empty_orbital": {"eV": 1.59, "percent_on_the_guest": 1}}}}, "DD-RSH-CAM": {"moments_and_shares": "Hirshfeld's and Voronoi's, in our DFT code", "nearest_atoms_of_the_replaced_atom_Å": {"Ge": [2.43, 2.44, 2.44]}, "by_charge": {"0": {"nearest_atoms_Å": {"Ge": [2.45, 2.45, 2.45, 2.56]}, "guest_off_its_site_Å": 0.19, "largest_move_of_a_host_atom_Å": 0.71, "the_cell's_moment_μB": 1, "moment_on_the_guest_μB": 0.06, "highest_filled_orbital": {"eV": -0.05, "percent_on_the_guest": 4}, "lowest_empty_orbital": {"eV": 0.28, "percent_on_the_guest": 5}}, "-1": {"nearest_atoms_Å": {"Ge": [2.44, 2.45, 2.45, 2.55]}, "guest_off_its_site_Å": 0.16, "largest_move_of_a_host_atom_Å": 0.77, "the_cell's_moment_μB": 0, "highest_filled_orbital": {"eV": -0.07, "percent_on_the_guest": 5}, "lowest_empty_orbital": {"eV": 1.55, "percent_on_the_guest": 1}}}}}, "structure": {"host": {"relaxed_in": "r²SCAN+rVV10", "relaxed_by": "our DFT code", "cell": {"a": 5.879, "b": 5.879, "c": 11.485, "alpha": 101.76, "beta": 102.22, "gamma": 100.71}, "sites": [["Ge", "2i", 0.1277, 0.246, 0.1248], ["Ge", "2i", 0.2418, 0.616, 0.6208], ["Ge", "2i", 0.2437, 0.8702, 0.3798], ["Ge", "2i", 0.3627, 0.2547, 0.8678], ["Se", "2i", 0.2075, 0.697, 0.1512], ["Se", "2i", 0.2975, 0.8064, 0.8498], ["Se", "2i", 0.3033, 0.2989, 0.3545], ["S", "2i", 0.1889, 0.2112, 0.6502]], "starting_structure": "an ordered model of a disordered alloy, made by putting other elements into a structure from the Materials Project or the Crystallography Open Database and relaxing it with the learned potential PET-OMat"}, "defect_in_r²SCAN+rVV10": {"supercell_vectors_Å": [[-11.759, 0.017, -0.021], [3.539, -2.952, -10.849], [-3.71, -11.548, 0.007]], "the_16_nearest_atoms_from_the_guest_by_charge_Å": {"-1": [["Ge", -0.06, 2.42, -0.28], ["Ge", -2.39, -0.41, -0.28], ["Ge", 0.41, -0.32, 2.38], ["Ge", 1.11, -0.94, -2.1], ["Ge", 1.01, -3.32, -0.13], ["Ge", 3.46, -0.36, -0.11], ["S", -1.13, -1.53, -3.02], ["Se", 1.31, 1.48, -3.03], ["Se", -2.91, -0.04, 2.25], ["Se", -0.46, 2.88, 2.26], ["Se", 0.58, -2.87, 2.34], ["Se", 2.94, 0.02, 2.34], ["Se", -2.34, -2.96, 0.1], ["Se", 2.47, 2.86, 0.09], ["Ge", -2.03, 1.76, -2.79], ["Se", -3.42, 2.84, 0.15]]}}}, "notes": {"on all the methods": ["Charges from +1 to −1 were calculated, in a supercell of 64 atoms whose images lie 11.8 Å apart. There, at one mean-value k-point, away from Γ, VASP relaxed 50 defect structures with PBEsol, and then, with r²SCAN+rVV10, the best at each charge that the defect held. A relaxation stops, often at its first step in the second functional, once it is predicted to gain under 4 meV more in the first or 8 meV in the second (16 after its first step), and that gain is counted. One that runs out of steps may have up to 50 meV left. The size correction (after Kumagai and Oba) uses a static permittivity of 17 to 22 by axis. Of the structures in PBEsol, 28 began from random distortions, at charges of +1, 0 and −1, and 17 of these came to no usable end. Where PBEsol left other forms near the best there, the lowest few were relaxed in r²SCAN+rVV10 too. Last, four in PBEsol began from the best structure of a nearby charge. That stage found no clearly lower state that is counted.", "Only the nearest neighbours are listed, so longer bonds may be left out.", "Every value leaves out spin–orbit coupling, which in r²SCAN+rVV10 hardly changes the host's gap.", "The host was relaxed with its symmetry kept. On a coarser k-mesh that both codes took, VASP's gap with the supercell's PAW files differs from our DFT code's in HSE06 by −0.006 eV (−0.4%), and in DD-RSH-CAM by +0.026 eV (+1.8%).", "DD-RSH-CAM's share of exact exchange comes from the electronic permittivity in r²SCAN, and wasn't made self-consistent. Fitted to the screening in the random-phase approximation on r²SCAN's bands, its inverse range is 1.24 Å⁻¹.", "The search can still miss a lower structure. In 91 settled defects of a random sample, twelve further random starting structures at each charge that they held lowered the least energy at some Fermi level by over 0.1 eV in 11, in r²SCAN's first supercell. The median of those falls was 0.4 eV (17% of the gap), and the largest 1.9 eV. Counting unstable charges too, 27 of 424 states fell by over 0.1 eV. This record's values include no such further random structures.", "To scale any error here, 0.1 eV is 6.9% of this crystal's gap in HSE06. The tests and other runs of ours that the methods' notes cite mostly used earlier builds of the programs."], "on r²SCAN+rVV10": ["Aligned by the mean electrostatic potential, HSE06's valence-band top lies 0.16 eV below r²SCAN+rVV10's, and its conduction-band bottom 0.19 eV above r²SCAN+rVV10's, whose gap is 1.10 eV with the supercell's settings. Unless it is said below, a deep level stays put while those edges move, so its depth changes by that edge's shift.", "With r²SCAN+rVV10, VASP also relaxed the states that are stable or nearly so in a larger supercell, of 144 atoms whose images lie 15.6 Å apart, and corrected them likewise. That changed their energies by +0.02 eV at +1, −0.05 eV at 0 and +0.03 eV at −1. In that cell they and the perfect crystal were last relaxed with four k-points in place of one, which by itself changed their energies by up to 0.05 eV, except that a state with a trapped or a widely spread carrier kept one, and takes that change from a state without it. The results include those changes, while the structures are the first cell's. Any other charge takes the change of the nearest one that was repeated. Counting from the valence-band top, the first cell alone gave (0/−1) shallow, about 0.042 eV from the valence-band top by a hydrogen-like model.", "The level (0/−1) is shallow: no deeper state of its hole was found by a search that began in PBEsol, and a hydrogen-like model with a calculated band mass of 1.1 free-electron masses binds it by roughly 0.042 eV. No positive state was found to be stable in the gap (though the crossing (+1/−1) lies only 0.07 eV inside the valence band).", "At a charge of −1, it has 4 Ge at 2.44 to 2.56 Å, where S had 3 Ge at 2.44 Å, and one Ge atom has moved 0.8 Å towards the defect's site.", "At a charge of +1 it or the atoms near it can rearrange, but the best such structure that was found misses being stable by 0.19 eV where it comes nearest: it has 1 Se at 2.34 Å and 3 Ge at 2.45 to 2.52 Å, where S had 3 Ge at 2.44 Å, and lies 0.6 Å off the site, and one Ge atom has moved 0.9 Å off its site.", "These energies put the crystal 31 meV per atom above its competing phases of other formulas, so it is taken as level with them, which narrows the chemical potentials' range or fixes them.", "With the Fermi level less than 0.34 eV below the conduction-band bottom its energy is below zero, so it would form until it had pushed the Fermi level back.", "The chemical potentials rest on energies at 0 K in r²SCAN+rVV10, by our DFT code, of the elements, the host and any competing phases, each relaxed within its symmetry and searched for lower magnetic states in small cells. Those phases were picked from lists of known and predicted crystals by earlier calculations and learned potentials' estimates, so one may have been missed. Unmeasured cells that seem to be only the host with a little of the guest weren't counted.", "The formation energy depends only on the difference between the two chemical potentials, and other pairs may give the same.", "The potentials depend on a compound of which our lists have no measured structure. If it isn't really so stable, the defect would usually cost less."], "on HSE06": ["Our DFT code then relaxed the perfect cell and four of the defect's structures in HSE06, on the same lattice but without dispersion forces. The perfect cell's atoms moved by up to 0.02 Å, which gained 0.02 eV, and the defect's structures were given the same moves beforehand. The valence-band top and the gap of 1.47 eV are HSE06's by our DFT code for the crystal's own cell, whose atoms were relaxed likewise, but on a k-mesh and with its symmetry kept. That widened the gap by 0.01 eV.", "A carrier is widely spread in the hybrid. In so small a cell such a hole's exchange with itself and the size correction tend to make its level too deep, and it may really be shallow.", "At each structure's end our DFT code searched for a lower electronic state, with the net spin free. The atoms were held in that search, so it can miss a state that is lower only once they have moved. For the states that count it found none more than 0.03 eV lower.", "With r²SCAN+rVV10, VASP also relaxed the states that are stable or nearly so in a larger supercell, of 144 atoms whose images lie 15.6 Å apart, and corrected them likewise. That changed their energies by +0.02 eV at +1, −0.05 eV at 0 and +0.03 eV at −1. In that cell they and the perfect crystal were last relaxed with four k-points in place of one, which by itself changed their energies by up to 0.05 eV, except that a state with a trapped or a widely spread carrier kept one, and takes that change from a state without it. HSE06 wasn't run in that cell, and its energies at those charges are given the same changes. Any other charge takes the change of the nearest one that was repeated.", "As the Fermi level rises through the gap, the defect's charge goes from 0 to −1. (0/−1) lies 0.17 eV above the valence-band top and 1.29 eV below the conduction-band bottom. No positive state was found to be stable in the gap (though the crossing (+1/0) lies only 0.13 eV inside the valence band).", "Counting from the valence-band top, the study from r²SCAN+rVV10's energies, in HSE06's gap of 1.46 eV on r²SCAN's structure, has (0/−1) shallow, about 0.042 eV from the valence-band top by a hydrogen-like model.", "At a charge of −1, it has 4 Ge at 2.44 to 2.55 Å, where S had 3 Ge at 2.43 Å, and one Ge atom has moved 0.8 Å towards the defect's site. At a charge of 0, with one unpaired electron, it has 4 Ge at 2.44 to 2.55 Å, where S had 3 Ge at 2.43 Å, and one Ge atom has moved 0.7 Å towards the defect's site.", "At a charge of +1 it can rearrange, but the best such structure that was found misses being stable by 0.13 eV where it comes nearest: it has 1 Se at 2.32 Å and 3 Ge at 2.45 to 2.52 Å, where S had 3 Ge at 2.43 Å, and lies 0.6 Å off the site, and one Ge atom has moved 0.9 Å off its site.", "The defect's own relaxation in HSE06 gained 0.02 eV at +1, 0.02 eV at 0 and 0.03 eV at −1. At a charge of 0 a carrier has a wide orbital, which in so small a cell gains up to 0.09 eV too much by exchange with itself, so it may be bound that much less.", "The following capture's numbers are only for information, and aren't settled, since a carrier has a wide orbital, which so small a cell confines. At a charge of 0 the defect can capture an electron from the conduction-band bottom, which frees 1.29 eV. The atoms then move, by 2.1 amu^½ Å in mass-weighted distance, and give 0.09 eV to phonons, so the emission peaks at 1.20 eV. Of that relaxation, 0.06 eV is the correction for the cell's size, mostly for the ions' polarisation beyond it. The motion and its forces are only those within the cell. They relax too little within the cell for the phonons' energy to be told from noise, but by a classical estimate the band is 0.16 eV wide at half its height at 300 K. As it came, that energy is 18 meV, for a Huang–Rhys factor of 4.9, which is only for information. The two states' parabolas cross 4.1 eV up, which is the classical barrier to capture without light. Any error in HSE06's gap passes into these energies."], "on DD-RSH-CAM": ["Our DFT code then relaxed the perfect cell and four of the defect's structures in DD-RSH-CAM, on the same lattice but without dispersion forces. The perfect cell's atoms moved by up to 0.02 Å, which gained 0.01 eV, and the defect's structures were given the same moves beforehand. The valence-band top and the gap of 1.41 eV are DD-RSH-CAM's by our DFT code for the crystal's own cell, whose atoms were relaxed likewise, but on a k-mesh and with its symmetry kept. That hardly changed the gap. DD-RSH-CAM's share of exact exchange falls from 100% at short range to 8% at long range, which is the inverse of the crystal's electronic permittivity, and is half way between at 0.4 Å.", "A carrier is widely spread in the hybrid. In so small a cell such a hole's exchange with itself and the size correction tend to make its level too deep, and it may really be shallow.", "At each structure's end our DFT code searched for a lower electronic state, with the net spin free. The atoms were held in that search, so it can miss a state that is lower only once they have moved. For the states that count it found none more than 0.03 eV lower.", "With r²SCAN+rVV10, VASP also relaxed the states that are stable or nearly so in a larger supercell, of 144 atoms whose images lie 15.6 Å apart, and corrected them likewise. That changed their energies by +0.02 eV at +1, −0.05 eV at 0 and +0.03 eV at −1. In that cell they and the perfect crystal were last relaxed with four k-points in place of one, which by itself changed their energies by up to 0.05 eV, except that a state with a trapped or a widely spread carrier kept one, and takes that change from a state without it. DD-RSH-CAM wasn't run in that cell, and its energies at those charges are given the same changes. Any other charge takes the change of the nearest one that was repeated.", "As the Fermi level rises through the gap, the defect's charge goes from 0 to −1. (0/−1) lies 0.24 eV above the valence-band top and 1.18 eV below the conduction-band bottom. No positive state was found to be stable in the gap (though the crossing (+1/0) lies only 0.19 eV inside the valence band).", "Counting from the valence-band top, the study from r²SCAN+rVV10's energies, in HSE06's gap of 1.5 eV, has (0/−1) shallow, about 0.042 eV from the valence-band top by a hydrogen-like model.", "At a charge of −1, it has 4 Ge at 2.44 to 2.55 Å, where S had 3 Ge at 2.43 Å, and one Ge atom has moved 0.8 Å towards the defect's site. At a charge of 0, with one unpaired electron, it has 4 Ge at 2.45 to 2.56 Å, where S had 3 Ge at 2.43 Å, and one Ge atom has moved 0.7 Å towards the defect's site.", "At a charge of +1 it can rearrange, but the best such structure that was found misses being stable by 0.19 eV where it comes nearest: it has 1 Se at 2.32 Å and 3 Ge at 2.46 to 2.53 Å, where S had 3 Ge at 2.43 Å, and lies 0.6 Å off the site, and one Ge atom has moved 0.9 Å off its site.", "The defect's own relaxation in DD-RSH-CAM gained 0.02 eV at +1, 0.01 eV at 0 and 0.03 eV at −1. At a charge of 0 a carrier has a wide orbital, which in so small a cell gains up to 0.13 eV too much by exchange with itself, so it may be bound that much less.", "The following capture's numbers are only for information, and aren't settled, since a carrier has a wide orbital, which so small a cell confines. At a charge of 0 the defect can capture an electron from the conduction-band bottom, which frees 1.18 eV. The atoms then move, by 2.2 amu^½ Å in mass-weighted distance, and give 0.08 eV to phonons, so the emission peaks at 1.09 eV. Of that relaxation, 0.05 eV is the correction for the cell's size, mostly for the ions' polarisation beyond it. The motion and its forces are only those within the cell. They relax too little within the cell for the phonons' energy to be told from noise, but by a classical estimate the band is 0.16 eV wide at half its height at 300 K. As it came, that energy is 16 meV, for a Huang–Rhys factor of 5.1, which is only for information. The two states' parabolas cross 3.5 eV up, which is the classical barrier to capture without light. Any error in DD-RSH-CAM's gap passes into these energies."]}, "run_times": ["HSE06 single point, with a search for lower states, in our DFT code, 2 runs (64 atoms): 206 to 317 s each on 8 vCPUs (AMD EPYC, Intel Xeon).", "HSE06 relaxation, with a search for lower states, in our DFT code, 5 runs (64 atoms): 131 to 1,472 s each on 8 vCPUs (AMD EPYC, Intel Xeon).", "HSE06 band edges of the host in our DFT code (16 atoms): 18 s on 16 vCPUs (AMD EPYC).", "HSE06 relaxation of the host's own cell in our DFT code (16 atoms): 236 s on 8 vCPUs (Intel Xeon).", "HSE06 band edges of the host in our DFT code (16 atoms): 35 s on 8 vCPUs (AMD EPYC).", "DD-RSH-CAM single point, with a search for lower states, in our DFT code, 2 runs (64 atoms): 178 to 311 s each on 8 vCPUs (AMD EPYC, Intel Xeon).", "DD-RSH-CAM relaxation, with a search for lower states, in our DFT code, 5 runs (64 atoms): 286 to 1,432 s each on 8 vCPUs (AMD EPYC, Intel Xeon).", "DD-RSH-CAM band edges of the host in our DFT code (16 atoms): 32 s on 16 vCPUs (AMD EPYC).", "DD-RSH-CAM relaxation of the host's own cell in our DFT code (16 atoms): 495 s on 8 vCPUs (Intel Xeon).", "DD-RSH-CAM band edges of the host in our DFT code (16 atoms): 177 s on 8 vCPUs (Intel Xeon).", "HSE06 single point of a reference in our DFT code, 2 runs (4 to 32 atoms): 9 to 44 s each on 8 vCPUs (AMD EPYC).", "r²SCAN+rVV10 single point, with a search for lower states, in our DFT code, 2 runs (64 atoms): 210 to 227 s each on 8 vCPUs (Intel Xeon).", "r²SCAN+rVV10 single point of a reference in our DFT code, 2 runs (4 to 32 atoms): 9 to 10 s each on 8 vCPUs (Intel Xeon)."]}